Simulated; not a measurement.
{"formula": "MgAg4Sn", "space_group": "Cmmm", "property": "optical response and colour of a metal", "method": {"name": "r²SCAN", "program": "dft", "known_error": "In our tests on 21 metals, its reflectance near 633 nm missed the measured one by 4 percentage points in the median, but by 19 to 28 in copper, TiN and AuAl₂, and in an earlier test by 38 in VN."}, "notes": ["The spectrum is that of independent particles, without local fields or spin–orbit coupling. The free electrons' damping isn't calculated, but taken as 0.1 eV. The transitions between bands are smeared by 0.1 eV, and their lifetimes, which would smooth peaks and dips, are left out.", "A reflectance is a flat surface's at normal incidence, and the colour is that of its mirror reflection in daylight. They and ε are means over polarisations. The film is free-standing and has that mean ε, and the sunlight is AM1.5G. The sphere is far smaller than the wavelength, and a value for a range is a mean over photon energy.", "r²SCAN puts the filled d bands of Ag too high, so any transitions from them begin too low, in a true metal by some tenths of an eV.", "The lowest plasmon is taken as the first energy at which ε₁ rises through zero with an ε₂ under 2, or under 5 if that zero is sharp. The strongest peak of energy loss can lie far higher. Over 8 eV ε₁ often grazes zero, so the plasmon can be many eV wide, and another zero could have counted. Its energy hasn't been tested against measurement.", "The remaining notes are on the crystal's structure and ground state.", "r²SCAN puts grey tin, the reference for Sn, about 0.1 eV per atom too far below white tin, the metal (against the real difference in Mehl et al., arXiv:2010.07168). So a metal's formation energy can be about 0.1 eV too high for each Sn atom, as our fit to measured intermetallics also finds, with a wide scatter. That changes its energy above the hull only where elemental Sn is a competing phase."], "values": {"unscreened_plasma_energy_of_free_electrons_eV": 7.17, "least_unscreened_plasma_energy_over_polarisations_eV": 7.03, "polarisation_of_plasmon_and_onset": "none, as they are those of the mean ε", "lowest_plasmon_eV": 9.27, "interband_onset_eV": null, "reflectance_percent": {"450 nm": 67, "550 nm": 67, "633 nm": 67, "650 nm": 68}, "permittivity_at_633_nm": {"ε1": -12, "ε2": 19}, "interband_ε2": {"0.5 eV": 42, "0.75 eV": 28, "1 eV": 21, "1.25 eV": 19, "1.5 eV": 20, "2 eV": 18, "3 eV": 9.7, "5 eV": 3.2}, "plasmonic_quality_−ε1/ε2_at_633_nm": 0.64, "colour_CIELAB": {"L*": 85, "a*": 1, "b*": 0, "C*": 1}, "sunlight_absorbed_by_an_opaque_piece_percent": 27, "daylight_through_a_10_nm_film_percent": 23, "width_of_hyperbolic_range_eV": 0.0, "absorption_of_a_small_sphere_in_water_um2_per_um3": {"400 to 700 nm": 15, "700 to 1350 nm": 4.4}, "mean_interband_ε2_from_800_to_2500_nm": 24}, "structure": {"cell": {"a": 4.412, "b": 11.56, "c": 4.374}, "sites": [["Mg", "2a", 0, 0, 0], ["Ag", "4i", 0, 0.3293, 0], ["Ag", "4j", 0, 0.1678, 0.5], ["Sn", "2c", 0.5, 0, 0.5]], "relaxed_in": "r²SCAN", "starting_structure": "a calculated one from the Alexandria database"}, "ground_state": {"method": "r²SCAN", "program": "dft", "energy_above_hull_meV_per_atom": 34, "magnetic_order": "none"}, "notes_on_the_results": {"notes": ["The free electrons' plasma energy is 7.17 eV (7.2 along a, 7.3 along b and 7.0 along c). With the transitions between bands, the lowest plasmon lies at 9.27 eV, where the mean ε₁ rises through zero and ε₂, with the free electrons' part, is 1.6.", "The mean ε₂ of the transitions between bands is already over 1 at 0.3 eV, the lowest energy that is looked at, so no onset is given. A clear window, in which it stays under 1 just above the plasmon, is looked for only where the plasmon lies under 5 eV.", "At 633 nm, by axis, ε is −7.2 + 17i along a, −20 + 17i along b and −9.2 + 23i along c. Depending on the polarisation, it reflects 61% along a, 77% along b and 64% along c, a contrast of 16 points.", "The absorption of a small sphere of it in water has no strong, clear peak between 0.5 and 5 eV, but rises to 149 μm² per μm³ by 5 eV. The sphere's plasmon needs ε₁ near −3.5 and a small ε₂.", "The remaining notes are on the crystal's structure and ground state.", "The crystal's relaxation began in space group C2/m with 6 atoms in the primitive cell, and ended within 0.03 Å of the higher symmetry of space group Cmmm."]}, "run_times": {"this_property": ["r²SCAN single point with independent-particle optics (6 atoms, 576 k-points, 288-point k-mesh for the optics, 85 bands, k·p interpolation between the k-points): 47 s on 4 vCPUs (Intel Xeon)."]}}